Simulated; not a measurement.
{"formula": "Hg3SnTe2F6", "space_group": "P-3m1", "property": "orbital make-up of the electronic states", "method": {"name": "r²SCAN+rVV10, with Löwdin's projections of the states", "program": "our DFT code", "known_error": "In our tests on 61 crystals, our DFT code and VASP agreed within 0.05 eV on a centre and 1 point on a share nine times in ten, but another choice of orbitals often changes a share by 10 to 60% of itself, and typically moves a centre by 0.1 eV, or by 0.3 for an early metal's d and 0.7 for a metal's p."}, "notes": ["Our DFT code projects the states on free atoms' orbitals, made orthogonal by Löwdin's method, and our own script averages over energy, so counts and shares are approximate.", "A shell's centre is the mean energy of the middle 80% of its filled states, over all its element's atoms, and its marks are the means around their 10% and 90% points. Its count includes its share of the bonds, so a formally empty shell has one too.", "What a shell has below the lowest energy that is counted, as in the 2s bands of N, O and F, is left out, so its count can be short.", "Energies are from the valence-band top, and states are counted down to −12 eV, or −17 for Hg 5d, Sn 5s and Te 5s. A shell may have gaps between its marks, so its centre is a mean and needn't be a level. Weight in a distant band can pull a mark far out, and the centre too.", "The shares of the highest filled and the lowest empty state are means over any states that are degenerate with them. Those within 0.3 eV can differ, since a flatter band nearby can outweigh that state.", "These states are calculated without spin–orbit coupling, which would split Hg 5d, Sn 5p and Te 5p.", "The remaining notes are on the crystal's structure and ground state.", "The gap of a halide in r²SCAN+rVV10 is typically 25 to 35% too narrow, by our tests.", "With spin–orbit coupling a gap in r²SCAN+rVV10 is usually too narrow, so it needn't be nearer the real one than the gap without."], "caution": "Some of these results are doubtful; see the notes after them.", "structure": {"cell": {"a": 7.897, "c": 4.661}, "sites": [["Hg", "3e", 0.5, 0, 0], ["Sn", "1b", 0, 0, 0.5], ["Te", "2d", "1/3", "2/3", 0.2942], ["F", "6i", 0.1201, 0.8799, 0.2648]], "relaxed_in": "r²SCAN+rVV10", "starting_structure": "a calculated one, made by putting other elements into a structure from the Materials Project or the Crystallography Open Database and relaxing it with the learned potential PET-OMat"}, "values": {"filled_shells": {"Hg 5d": {"electrons_per_atom": 9.9, "centre_eV": -5.37, "lower_mark_eV": -6.1, "upper_mark_eV": -4.7}, "Sn 5s": {"electrons_per_atom": 0.5, "centre_eV": -6.34, "lower_mark_eV": -6.6, "upper_mark_eV": -4.9}, "Sn 5p": {"electrons_per_atom": 0.7, "centre_eV": -3.79, "lower_mark_eV": -4.5, "upper_mark_eV": -2.3}, "Te 5s": {"electrons_per_atom": 1.9, "centre_eV": -10.15, "lower_mark_eV": -11.0, "upper_mark_eV": -4.8}, "Te 5p": {"electrons_per_atom": 4.3, "centre_eV": -1.42, "lower_mark_eV": -5.2, "upper_mark_eV": -0.2}, "F 2p": {"electrons_per_atom": 5.7, "centre_eV": -2.47, "lower_mark_eV": -4.5, "upper_mark_eV": -1.4}}, "shares_within_0.3_eV_of_the_valence_band_top_percent": {"Te 5p": 77, "F 2p": 15, "Hg 5d": 2, "the rest": 5}, "shares_within_0.3_eV_of_the_conduction_band_bottom_percent": {"Te 5p": 39, "Te 5s": 5, "Hg 5d": 3, "F 2p": 2, "Sn 5p": 1, "Sn 5s": 1, "the rest": 50}, "shares_of_the_highest_filled_state_percent": {"Te 5p": 71, "F 2p": 23, "Hg 5d": 1, "the rest": 4}, "shares_of_the_lowest_empty_state_percent": {"Te 5p": 43, "Te 5s": 10, "Hg 5d": 7, "Sn 5s": 2, "the rest": 39}}, "ground_state": {"method": "r²SCAN+rVV10", "program": "our DFT code", "energy_above_hull_meV_per_atom": 52, "magnetic_order": "none"}, "notes_on_the_results": {"notes": ["The rest of the states lies in shells that aren't named, such as most elements' outer s, or in no orbital, as between the atoms. At the conduction-band bottom it is so large that the named shells are a poor description. Most metals' empty p shells aren't projected on, so their neighbours' counts and shares take in part of that weight.", "The remaining notes are on the crystal's structure and ground state.", "The crystal's relaxation moved far from the starting structure.", "The crystal lies 52 meV per atom above another structure of this formula, one from Alexandria in space group C2/m."]}, "run_times": {"this_property": ["Our DFT code, r²SCAN+rVV10 single point with density of states (12 atoms, 96 k-points, 768-point k-mesh for the density of states): 22 s on 16 vCPUs (Intel Xeon)."]}}